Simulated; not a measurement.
{"formula": "C20H16N2O8", "space_group": "P-1", "property": "band gap under pressure", "method": {"name": "r²SCAN+rVV10, from cells of slightly less and more volume with the shape and atoms relaxed, at 0 K", "program": "dft", "known_error": "In our tests of r²SCAN on nine mostly stiff crystals without moments, the gap's dE/d ln V was on average 1.0 eV from the measured one and its dE/dP 7 meV per GPa, though a soft crystal's error per GPa can be many times that."}, "notes": ["Its molecules, chains or layers are only weakly bound to one another, so the modulus, and any slope per GPa, is rough.", "The remaining notes are on the crystal's structure and ground state.", "In a crystal of molecules, the gap in r²SCAN+rVV10 was typically 35 to 45% narrower than by G₀W₀ in our tests."], "caution": "Some of these results are doubtful; see the notes after them.", "structure": {"cell": {"a": 5.381, "b": 6.59, "c": 12.665, "alpha": 95.35, "beta": 98.98, "gamma": 101.59}, "sites": [["C", "2i", 0.012, 0.1942, 0.0852], ["C", "2i", 0.0459, 0.0696, 0.1608], ["C", "2i", 0.0924, 0.4657, 0.6914], ["C", "2i", 0.1102, 0.1478, 0.5857], ["C", "2i", 0.1241, 0.8425, 0.4844], ["C", "2i", 0.1432, 0.5283, 0.3753], ["C", "2i", 0.2165, 0.3076, 0.6733], ["C", "2i", 0.2287, 0.3258, 0.0488], ["C", "2i", 0.2484, 0.6772, 0.4617], ["C", "2i", 0.2975, 0.0275, 0.2102], ["H", "2i", 0.1229, 1.0192, 0.8141], ["H", "2i", 0.1808, 0.8022, 0.9542], ["H", "2i", 0.1747, 0.5886, 0.7578], ["H", "2i", 0.2378, 0.4022, 0.3568], ["H", "2i", 0.3282, 0.4662, 0.9314], ["H", "2i", 0.3935, 0.2997, 0.7254], ["H", "2i", 0.4266, 0.6736, 0.5141], ["H", "2i", 0.5146, 0.0429, 0.3513], ["O", "2i", 0.1712, 0.375, 0.9514], ["O", "2i", 0.3492, 0.0825, 0.316], ["O", "2i", 0.4441, 0.3851, 0.1061], ["O", "2i", 0.4295, 0.9408, 0.1597], ["N", "2i", 0.2273, 0.9897, 0.5685]], "relaxed_in": "r²SCAN+rVV10", "starting_structure": "a measured one from the Crystallography Open Database"}, "values": {"gap_slope_with_pressure_meV_per_GPa": -50.0, "gap_slope_with_log_volume_eV": 0.7, "least_direct_gap_slope_with_log_volume_eV": 0.58, "hydrostatic_bulk_modulus_GPa": 13.9}, "ground_state": {"method": "r²SCAN+rVV10", "program": "dft", "energy_above_hull_meV_per_atom": 232, "band_gap_eV": 2.04, "magnetic_order": "none"}, "notes_on_the_results": {"notes": ["With 2% less and more volume (steps of 0.02 in ln V), and the shape and atoms relaxed, the pressure changes by +0.30 and −0.25 GPa, which is a bulk modulus of 13.9 GPa. Each 1% of volume changes a by 0.28%, b by 0.26% and c by 0.49%, and the angles too.", "The r²SCAN+rVV10 gap changes by −14 meV when squeezed and by +14 meV when stretched, so dE/d ln V is 0.70 eV and dE/dP is −50.0 meV per GPa.", "The least direct gap changes by −12 meV when squeezed and by +11 meV when stretched, so its dE/d ln V is 0.58 eV and its dE/dP is −41.9 meV per GPa.", "A slope of under 1 eV in the volume is within the method's error, so even its sign is unsure.", "The remaining notes are on the crystal's structure and ground state.", "Its volume ends 7% smaller than in the measured structure from which it began. The calculation leaves out thermal and zero-point expansion."]}, "run_times": {"this_property": ["r²SCAN+rVV10 relaxation in a fixed cell, 11 runs (46 atoms, 105 k-points): from 25 s (1 step) to 2.2 min (7 steps) on 16 vCPUs (Intel Xeon), summing to 14 min.", "r²SCAN+rVV10 single point with band energies, 3 runs (46 atoms, 24 k-points, bands at 70 k-points): 11 to 19 s each on 16 vCPUs, summing to 45 s.", "Together these used 4.0 vCPU-hours."]}}